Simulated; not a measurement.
{"step": "Si–Si + H₂ → Si–H + H–Si", "site": "a vacancy of O", "place": "1.2 Å into the amorphous SiO₂ from interface 1, Si(001) under nitrided SiO₂", "stack": "nitrided SiO₂ on Si(001)", "series": ["the step Si–Si + H₂ → Si–H + H–Si, at the O vacancy of amorphous SiO₂ in a stack of nitrided SiO₂ on Si(001), by its depth at interface 1, Si(001) under nitrided SiO₂"], "model": "The clean cell has 262 atoms and is 12.2 × 12.2 Å in the plane. It repeats 18 Å of Si and 12 Å of amorphous SiO₂, with no vacuum. In the plane the Si has r²SCAN's lattice constant (a = 5.444 Å). The film is one small, fully bonded network of about 2.3 g/cm³, which stands in for the glass. It has six N atoms near interface 1 and three near interface 2, but its band edges and permittivity are taken as the pure oxide's. The channel's atoms with one, two and three bonds to O or N number 4, 4 and 2 at interface 1, and 4, 6 and 1 at interface 2. The cell is one of 48 networks that were annealed by switching bonds under a model of springs, with five H atoms on chosen sorts of site. The learned potential PET-MAD relaxed the lowest, and r²SCAN chose among eight for a low energy, a clean gap, a small field in the channel and a usual density. The cell was aged until 47 anneals and pushes with PET-MAD proposed nothing that r²SCAN put 0.01 eV lower. r²SCAN then relaxed its atoms and its period. A real interface has many local structures, and this is only one.", "method": "Plane-wave PAW DFT in our DFT code, with waves that fade out about a cutoff of 510 eV and end at 561, the one k-point (¼, ¼, ¼) and 0.01 eV of Gaussian smearing. A model of springs sketched routes for this step, with its possible partners and the sides from which they meet. A learned potential followed those, and proposed 4 routes. The meta-GGA r²SCAN took a single point at each one's top, and relaxed the ends of the lowest 3, with all atoms free in a fixed lattice. It ran a climbing-image nudged elastic band of five inner images on 1 of them. The screened hybrid HSE06 then relaxed that route's ends and band again. The values in the double range-separated hybrid HISS are single points on HSE06's structures. The values in r²SCAN+rVV10 and the GGA RPBE are single points on r²SCAN's structures. The periodic images of each stage's fitted dipole are removed by this study's own model of layered dielectrics. Every functional's start, top and end were solved with a search for lower electronic states. This is one step at one site of one model, and another mechanism can be lower. The energies have no vibrations, tunnelling or temperature.", "known_errors": "Against 10 measured activation energies of H₂'s reaction with dangling bonds and of the H's loss, with zero-point terms, HSE06 was 0.35 eV off on average (16% of their size). That missed our marks, but beat predicting no change between like cases. The others' mean misses were: HISS 0.36 eV (17%), r²SCAN 0.39 eV (18%). At the Si and Ge of a channel, its barriers counted from H₂ in the gas were on average 0.33 eV too low (21%), and its energies to free an H atom 0.48 eV too high (18%). Some of the measured barriers count from H₂ dissolved in the oxide, which could move that first error by 0.1 eV (6%) either way. Those are all in Si, SiGe, SiC or SiO₂, and no other material's, passivant's or step's energy was checked. In 162 cases drawn at random, a wider search from another seed found a top over 0.1 eV lower in r²SCAN for 11, by up to 1.05 eV (65% of its barrier). In 124 cases, VASP's r²SCAN barrier on the same structures differed by 0.01 eV on average (0.9%). A site alone was relaxed once from the clean stack's structure, with no search for lower forms. ", "conventions": "The reaction energy is the end's less the start's. Each is this route's own local minimum, with the reactants or the products side by side, and their lowest form can lie well under it. Atoms keep their numbers in the clean stack, but for added ones and the site's own H, which follow those, and z runs across the layers. Each near atom is given in one periodic image, so a bond may cross the cell's edge. An IAO charge is an atom's charge in our DFT code's intrinsic atomic orbitals.", "bonds_in_HSE06": {"broken": ["Si162–Si172", "H263–H264"], "formed": ["Si162–H263", "Si172–H264"]}, "barrier_eV": {"HSE06": 2.36, "HISS": 2.45, "r²SCAN": 2.33, "r²SCAN+rVV10": 2.34, "RPBE": 2.51}, "reverse_barrier_eV": {"HSE06": 2.17, "HISS": 2.42, "r²SCAN": 2.14, "r²SCAN+rVV10": 2.14, "RPBE": 1.9}, "reaction_energy_eV": {"HSE06": 0.19, "HISS": 0.03, "r²SCAN": 0.19, "r²SCAN+rVV10": 0.2, "RPBE": 0.61}, "eV over the neutral site alone and H₂ in the gas": {"start": {"HSE06": 0.07, "HISS": 0.05, "r²SCAN": 0.02, "r²SCAN+rVV10": -0.07, "RPBE": 0.23}, "top": {"HSE06": 2.43, "HISS": 2.5, "r²SCAN": 2.35, "r²SCAN+rVV10": 2.27, "RPBE": 2.74}, "end": {"HSE06": 0.26, "HISS": 0.08, "r²SCAN": 0.21, "r²SCAN+rVV10": 0.13, "RPBE": 0.84}}, "agreement_of_the_functionals": {"spread_of_the_barrier": "0.18 eV, or 8% of HSE06's barrier", "all_give_the_reaction_energy_one_sign": true}, "paths": {"HSE06": {"distance_along_it_angstrom": [0.0, 0.15, 0.88, 1.73, 3.19, 4.26, 5.56], "uncorrected_energy_eV": [0.0, 0.0, 0.05, 0.25, 2.36, 0.73, 0.19], "lengths_angstrom": {"Si162–Si172": [2.48, 2.48, 2.49, 2.52, 2.91, 3.29, 3.45], "Si162–H263": [3.44, 3.41, 2.97, 2.45, 1.64, 1.49, 1.46], "Si172–H264": [3.42, 3.37, 2.99, 2.58, 1.79, 1.46, 1.45], "H263–H264": [0.74, 0.74, 0.74, 0.74, 1.11, 1.93, 2.01]}}, "r²SCAN": {"distance_along_it_angstrom": [0.0, 0.37, 1.63, 2.38, 3.24, 4.4, 5.56], "uncorrected_energy_eV": [0.0, 0.02, 0.23, 0.78, 2.33, 0.6, 0.19], "lengths_angstrom": {"Si162–Si172": [2.48, 2.48, 2.51, 2.6, 2.91, 3.31, 3.42], "Si162–H263": [3.39, 3.26, 2.51, 2.12, 1.65, 1.48, 1.46], "Si172–H264": [3.42, 3.3, 2.62, 2.26, 1.8, 1.45, 1.45], "H263–H264": [0.74, 0.74, 0.74, 0.75, 1.12, 1.91, 2.03]}}}, "hydrogen's_vibrations_in_r²SCAN": {"moving_atoms_with_all_others_held": ["H263", "H264"], "harmonic_modes_per_cm": {"start": [120, 181, 236, 282, 368, 4420], "top": ["1161i", 762, 1050, 1130, 1645, 2055], "end": [709, 757, 901, 1117, 2260, 2394], "H₂ in the gas": [4437]}, "zero_point_energy_to_add_eV": {"barrier": {"H": 0.064, "D": 0.045}, "top_over_H₂_in_the_gas": {"H": 0.14, "D": 0.1}, "reverse_barrier": {"H": -0.093, "D": -0.066}, "reaction_energy": {"H": 0.157, "D": 0.111}}}, "rates": {"about": "Estimates as (kT/h) exp(−barrier/kT), with any zero-point term above, and with no entropy or tunnelling. They are for atoms that already lie as at that end, so the supply of a reactant isn't in them. A barrier under 0.15 eV has none, nor has a path with no top between its ends, or an end that is held or that lies over a dip. The isotope ratio is from the harmonic partition functions of the modes above. An error of 0.1 eV is a factor of 18 at 125 °C, and of 6 at 400 °C.", "forward at 125 °C": {"log10_per_second": {"HSE06": -17.8, "HISS": -18.9, "r²SCAN": -17.4, "r²SCAN+rVV10": -17.5, "RPBE": -19.7}, "spread_in_decades": 2.3, "rate_over_that_with_D_for_every_moving_H": 1.6}, "forward at 400 °C": {"log10_per_second": {"HSE06": -5.0, "HISS": -5.7, "r²SCAN": -4.8, "r²SCAN+rVV10": -4.9, "RPBE": -6.1}, "spread_in_decades": 1.3, "rate_over_that_with_D_for_every_moving_H": 1.8}, "reverse at 125 °C": {"log10_per_second": {"HSE06": -13.4, "HISS": -16.5, "r²SCAN": -13.0, "r²SCAN+rVV10": -13.0, "RPBE": -10.0}, "spread_in_decades": 6.5, "rate_over_that_with_D_for_every_moving_H": 2.5}, "reverse at 400 °C": {"log10_per_second": {"HSE06": -2.4, "HISS": -4.3, "r²SCAN": -2.2, "r²SCAN+rVV10": -2.2, "RPBE": -0.4}, "spread_in_decades": 3.9, "rate_over_that_with_D_for_every_moving_H": 1.9}}, "electrons_in_HSE06": {"gap of Si, eV": 1.13, "start": {"iao_charges": {"H263": 0.0, "H264": 0.0, "Si162": 1.28, "Si172": 1.31}}, "top": {"iao_charges": {"H263": -0.12, "H264": 0.01, "Si162": 1.38, "Si172": 1.31}}, "end": {"iao_charges": {"H263": -0.16, "H264": -0.22, "Si162": 1.42, "Si172": 1.53}}}, "ends_in_HSE06": {"start": [{"atom": "H263", "bonds_angstrom": {"H264": 0.743}}, {"atom": "H264", "bonds_angstrom": {"H263": 0.743}}, {"atom": "Si162", "bonds_angstrom": {"O230": 1.654, "O207": 1.659, "N138": 1.75, "Si172": 2.48}, "bond_angles_degrees": [101.0, 102.6, 111.5, 111.6, 113.7, 115.3]}, {"atom": "Si172", "bonds_angstrom": {"O187": 1.64, "O250": 1.64, "N137": 1.777, "Si162": 2.48}, "bond_angles_degrees": [105.4, 107.3, 108.5, 109.5, 111.6, 114.2]}], "end": [{"atom": "H263", "bonds_angstrom": {"Si162": 1.463}}, {"atom": "H264", "bonds_angstrom": {"Si172": 1.449}}, {"atom": "Si162", "bonds_angstrom": {"H263": 1.463, "O230": 1.651, "O207": 1.657, "N138": 1.735}, "bond_angles_degrees": [97.5, 98.6, 104.7, 108.7, 123.4, 125.4]}, {"atom": "Si172", "bonds_angstrom": {"H264": 1.449, "O250": 1.619, "O187": 1.63, "N137": 1.73}, "bond_angles_degrees": [99.4, 107.8, 108.3, 110.1, 112.7, 118.4]}]}, "near_atoms_in_HSE06_angstrom": {"start": {"H264": [0.51, 0.32, 2.22], "H263": [1.06, 0.78, 2.03], "Si162": [0.8, -0.15, -1.26], "Si172": [-1.53, -0.38, -0.44], "O187": [-1.7, 0.44, 0.96], "O230": [1.9, -1.01, -0.39], "N138": [1.22, 1.53, -1.55], "O250": [-1.81, -1.96, -0.12], "O207": [0.99, -0.83, -2.76], "N137": [-2.76, 0.29, -1.54], "O214": [2.88, 1.9, 0.66], "Si155": [-2.87, 1.32, 1.67], "Si157": [2.56, 2.38, -0.86], "O223": [1.27, -3.55, -0.46], "Si165": [2.43, -2.52, -0.88], "Si127": [0.71, 1.95, -3.23], "O202": [-2.17, -1.88, -2.96], "Si163": [-1.99, -3.57, -0.26], "Si122": [-2.69, -0.34, -3.17], "Si126": [1.92, -2.18, -3.16], "O192": [-3.85, 1.77, 0.46], "Si150": [-3.88, 1.54, -1.14], "O199": [3.61, -1.04, 2.33], "O196": [1.6, -2.03, 3.58], "Si116": [-0.93, 0.64, -4.44], "O205": [-0.01, 3.47, 3.13], "Si147": [2.9, -1.07, 3.79], "N142": [4.05, 2.08, -1.73], "O206": [2.55, 0.4, 4.39]}, "top, those over 0.1 Å from the start": {"H264": [0.0, 0.0, 0.0], "H263": [0.93, 0.43, 0.44], "Si162": [1.12, -0.08, -1.1], "Si172": [-1.69, -0.44, -0.41], "O187": [-1.83, 0.38, 1.01], "O230": [2.29, -1.05, -0.48], "N138": [1.3, 1.57, -1.61], "O250": [-1.97, -2.02, -0.1], "O207": [0.99, -0.84, -2.59], "O223": [1.3, -3.47, -0.4], "Si165": [2.54, -2.61, -0.94]}, "end, those over 0.1 Å from the start": {"H264": [-0.75, -0.36, -1.27], "H263": [0.73, -0.34, 0.1], "Si162": [1.41, -0.15, -1.19], "Si172": [-1.95, -0.46, -0.46], "O187": [-1.87, 0.43, 0.9], "O230": [2.81, -0.96, -0.85], "N138": [1.35, 1.54, -1.59], "O250": [-2.14, -2.01, -0.05], "O207": [1.04, -0.93, -2.6], "N137": [-3.08, 0.25, -1.56], "Si155": [-2.97, 1.37, 1.64], "Si157": [2.58, 2.49, -0.85], "O223": [1.36, -3.15, -0.24], "Si165": [2.69, -2.61, -0.99], "O202": [-2.27, -1.87, -2.95], "Si122": [-2.8, -0.34, -3.19], "Si126": [1.9, -2.29, -3.17], "O192": [-3.95, 1.85, 0.44], "Si150": [-4.0, 1.63, -1.16], "N142": [4.06, 2.17, -1.7]}}, "run_times": ["r²SCAN relaxation in our DFT code (262 atoms): 54 s on 16 vCPUs (AMD EPYC).", "r²SCAN single point with a search for lower states in our DFT code, 5 runs (261 to 263 atoms): 115 to 316 s each on 16 vCPUs (AMD EPYC, Intel Xeon).", "sketches of the reaction's routes from a model of springs: 5 s on 2 vCPUs (Intel Xeon).", "searches for saddles and their ends with a learned potential, and not DFT (263 atoms): 45 s on one shared H100.", "r²SCAN single point in our DFT code, 4 runs (263 atoms): 37 to 255 s each on 16 vCPUs (AMD EPYC, Intel Xeon).", "r²SCAN relaxation of a reaction's end in our DFT code, 7 runs (261 to 263 atoms): 83 to 256 s each on 16 vCPUs (AMD EPYC, AMD EPYC 9755, Intel Xeon, Intel Xeon 6975P-C).", "r²SCAN elastic band in our DFT code (263 atoms): 1,498 s on 16 vCPUs (Intel Xeon).", "HSE06 relaxation in our DFT code (262 atoms): 19 s on one H200.", "HSE06 single point with a search for lower states in our DFT code (262 atoms): 33 s on one H200.", "HSE06 relaxation of a reaction's end in our DFT code, 2 runs (263 atoms): 288 to 423 s each on 16 vCPUs (AMD EPYC, Intel Xeon).", "HSE06 elastic band in our DFT code (263 atoms): 5,188 s on 32 vCPUs (AMD EPYC 9755).", "HSE06 single point with a search for lower states in our DFT code, 4 runs (261 to 263 atoms): 35 to 40 s each on one H100.", "HSE06 relaxation of a reaction's end in our DFT code (261 atoms): 24 s on one H100.", "HISS single point with a search for lower states in our DFT code, 4 runs (261 to 263 atoms): 49 to 86 s each on one H100.", "HISS single point with a search for lower states in our DFT code (262 atoms): 62 s on one H200.", "RPBE single point with a search for lower states in our DFT code, 5 runs (261 to 263 atoms): 77 to 291 s each on 16 vCPUs (AMD EPYC, Intel Xeon).", "r²SCAN+rVV10 single point with a search for lower states in our DFT code, 5 runs (261 to 263 atoms): 92 to 506 s each on 16 vCPUs (AMD EPYC, Intel Xeon).", "r²SCAN displacements of hydrogen in our DFT code, 3 runs (263 atoms): 301 to 631 s each on 16 vCPUs (AMD EPYC, Intel Xeon)."]}